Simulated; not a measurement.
{"formula": "TlYSnBr6", "space_group": "P-31c", "property": "orbital make-up of the electronic states", "method": {"name": "r²SCAN+rVV10, with Löwdin's projections of the states", "program": "our DFT code", "known_error": "In our tests on 61 crystals, our DFT code and VASP agreed within 0.05 eV on a centre and 1 point on a share nine times in ten, but another choice of orbitals often changes a share by 10 to 60% of itself, and typically moves a centre by 0.1 eV, or by 0.3 for an early metal's d and 0.7 for a metal's p."}, "notes": ["Our DFT code projects the states on free atoms' orbitals, made orthogonal by Löwdin's method, and our own script averages over energy, so counts and shares are approximate.", "A shell's centre is the mean energy of the middle 80% of its filled states, over all its element's atoms, and its marks are the means around their 10% and 90% points. Its count includes its share of the bonds, so a formally empty shell has one too.", "Energies are from the valence-band top, and states are counted down to −17 eV. A shell may have gaps between its marks, so its centre is a mean and needn't be a level. Weight in a distant band can pull a mark far out, and the centre too.", "The shares of the highest filled and the lowest empty state are means over any states that are degenerate with them. Those within 0.3 eV can differ, since a flatter band nearby can outweigh that state.", "The rest of the states lies in shells that aren't named, such as most elements' outer s, or in no orbital, as between the atoms. Most metals' empty p shells aren't projected on, so their neighbours' counts and shares take in part of that weight.", "The d shell of Y is wide enough to take in part of the neighbours' states, so its weight in the filled states can be too high.", "These states are calculated without spin–orbit coupling, which would split Br 4p, Sn 5p and Tl 6p.", "The remaining notes are on the crystal's structure and ground state.", "The gap of a halide in r²SCAN+rVV10 is typically 25 to 35% too narrow, by our tests.", "With spin–orbit coupling a gap in r²SCAN+rVV10 is usually too narrow, so it needn't be nearer the real one than the gap without."], "structure": {"cell": {"a": 7.487, "c": 13.507}, "sites": [["Tl", "2b", 0, 0, 0], ["Y", "2c", "1/3", "2/3", 0.25], ["Sn", "2d", "2/3", "1/3", 0.25], ["Br", "12i", 0.0169, 0.3767, 0.1295]], "relaxed_in": "r²SCAN+rVV10", "starting_structure": "a calculated one from the Alexandria database"}, "values": {"filled_shells": {"Tl 6s": {"electrons_per_atom": 2.0, "centre_eV": -3.88, "lower_mark_eV": -5.1, "upper_mark_eV": -1.0}, "Tl 6p": {"electrons_per_atom": 0.8, "centre_eV": null, "lower_mark_eV": null, "upper_mark_eV": -1.9}, "Y 4d": {"electrons_per_atom": 1.7, "centre_eV": null, "lower_mark_eV": null, "upper_mark_eV": -1.5}, "Sn 5s": {"electrons_per_atom": 2.0, "centre_eV": -4.9, "lower_mark_eV": -7.0, "upper_mark_eV": -0.3}, "Sn 5p": {"electrons_per_atom": 1.4, "centre_eV": null, "lower_mark_eV": null, "upper_mark_eV": -2.4}, "Br 4p": {"electrons_per_atom": 5.4, "centre_eV": -2.38, "lower_mark_eV": -3.7, "upper_mark_eV": -1.3}}, "shares_within_0.3_eV_of_the_valence_band_top_percent": {"Br 4p": 63, "Sn 5s": 26, "Tl 6s": 5, "Y 4d": 4, "Tl 6p": 1, "the rest": 1}, "shares_within_0.3_eV_of_the_conduction_band_bottom_percent": {"Y 4d": 41, "Sn 5p": 26, "Tl 6p": 17, "Br 4p": 7, "the rest": 8}, "shares_of_the_highest_filled_state_percent": {"Br 4p": 62, "Sn 5s": 22, "Tl 6s": 10, "Y 4d": 4, "the rest": 1}, "shares_of_the_lowest_empty_state_percent": {"Sn 5p": 32, "Tl 6p": 28, "Y 4d": 21, "Br 4p": 7, "the rest": 12}}, "ground_state": {"method": "r²SCAN+rVV10", "program": "our DFT code", "energy_above_hull_meV_per_atom": 38, "magnetic_order": "none"}, "notes_on_the_results": {"notes": ["Part of Tl 6p lies far down, among the s bands, which pull its lower mark down to −14.6 eV, and can pull its centre too, which comes out at −4.91 eV, so neither is given as a value.", "Part of Y 4d lies far down, among the s bands, which pull its lower mark down to −13.7 eV, and can pull its centre too, which comes out at −3.79 eV, so neither is given as a value.", "Part of Sn 5p lies far down, among the s bands, which pull its lower mark down to −14.3 eV, and can pull its centre too, which comes out at −4.34 eV, so neither is given as a value."]}, "run_times": {"this_property": ["Our DFT code, r²SCAN+rVV10 single point with density of states (18 atoms, 48 k-points, 324-point k-mesh for the density of states): 38 s on 16 vCPUs (Intel Xeon)."]}}